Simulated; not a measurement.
{"formula": "GeTa2O6", "space_group": "Cc", "property": "point defect", "of": {"defect": "Cl on O's site", "site": ["O", "4a", 0.4235, 0.4244, 0.0804]}, "method": {"name": "HSE06 supercell at one k-point, with the atoms held where r²SCAN left them after a search in PBEsol, and corrected for its size", "program": "VASP 6.6.1, with our DFT code for the band gap and the permittivities, and pydefect 0.10.1 for the correction"}, "notes": ["Only the nearest neighbours are listed, so longer bonds may be left out.", "In such a compound of Ta, HSE06's gap may be too wide as well as too narrow, and the levels' depths err with it.", "The remaining notes are on the crystal's structure and ground state.", "The gap in r²SCAN is typically 20 to 30% too narrow, by our tests."], "structure": {"cell": {"a": 16.9, "b": 4.856, "c": 5.547, "beta": 90.03}, "sites": [["Ge", "4a", 0, 0.1912, 0], ["Ta", "4a", 0.1637, 0.2474, 0.3718], ["Ta", "4a", 0.3268, 0.2544, 0.0341], ["O", "4a", 0.0618, 0.0775, 0.2991], ["O", "4a", 0.1348, 0.4578, 0.6354], ["O", "4a", 0.2103, 0.0627, 0.0495], ["O", "4a", 0.2738, 0.436, 0.3448], ["O", "4a", 0.3502, 0.044, 0.7607], ["O", "4a", 0.4235, 0.4244, 0.0804]], "relaxed_in": "r²SCAN", "starting_structure": "a guess, made by putting other elements into another crystal's structure, and relaxing or resizing it with learned potentials"}, "values": {"host_band_gap_eV": 3.3, "stable_charges": [1, -1], "further_charges_may_be_stable": true, "transition_levels": [{"charges": "+1/-1", "above_valence_band_eV": 2.79, "below_conduction_band_eV": 0.5}]}, "ground_state": {"method": "r²SCAN", "program": "our DFT code", "energy_above_hull_meV_per_atom": 18, "magnetic_order": "none"}, "notes_on_the_results": {"notes": ["Charges from +1 to −1 were calculated, in a supercell of 72 atoms whose images lie 10.4 Å apart. There, at one mean-value k-point, away from Γ, VASP relaxed 13 defect structures with PBEsol, and then, with r²SCAN, the best at each charge that the defect held. A relaxation stops, often at its first step in the second functional, once it is predicted to gain under 4 meV more in the first or 8 meV in the second, and that gain is counted. One that runs out of steps may have up to 50 meV left. The size correction (after Kumagai and Oba) uses a static permittivity of 20 to 45 by axis. Of three sites it is on the one that is lowest at a charge of +1, by 0.29 and 0.77 eV in PBEsol. Its other charges were started only there, and on another site its levels may differ. Of the six sites that O has, only three were calculated.", "VASP then ran HSE06 on four of the defect's structures and on the perfect cell, with the atoms held. Those are the states that were stable in r²SCAN or might become so, and the hybrid hasn't tested any other charge. The valence-band top is the perfect cell's highest level, moved by r²SCAN's step from its k-point to the true top, and the gap of 3.3 eV is HSE06's by our DFT code. These values leave out spin–orbit coupling, which narrows the ground state's gap by 0.05 eV.", "As the Fermi level rises through the gap, the defect's charge goes from +1 to −1. (+1/−1) lies 2.79 eV above the valence-band top and 0.50 eV below the conduction-band bottom. It takes more than one electron at once, but there the charge 0 lies 0.10 eV higher, so near that a negative U isn't shown.", "Counting from the valence-band top, the study from r²SCAN's energies, in the same gap, has (+1/0) at 2.72 eV; (0/−1) at 2.82 eV. That study's energy at a charge of 0 isn't plain r²SCAN's, whose self-interaction tends to spread a carrier. The trapped electron's energy is taken from its orbital, as calculated in the same structure without that carrier.", "At a charge of +1, it has 1 Ta at 2.33 Å, 2 Ge at 2.48 to 2.67 Å and 3 O at 2.71 to 2.82 Å, where O had 1 Ta at 1.85 Å, 2 Ge at 1.88 to 2.72 Å and 3 O at 2.74 to 2.81 Å, and lies 0.3 Å off the site. At a charge of −1, it has 1 Ta at 2.39 Å, 2 Ge at 2.41 to 2.67 Å and 5 O at 2.74 to 2.88 Å, where O had 1 Ta at 1.85 Å, 2 Ge at 1.88 to 2.72 Å and 5 O at 2.74 to 2.87 Å, and lies 0.3 Å off the site.", "With self-interaction taken out, the study in r²SCAN traps an electron 0.58 eV from the conduction-band bottom, at a charge of 0. Methods can differ by half an eV or more on such a carrier, even on one structure.", "At a charge of −1 the extra electrons spread widely from each of the search's usual starting structures that settled in PBEsol, whose conduction band lies too low. So four distorted starting structures were relaxed again at a k-point where that band lies 0.16 eV higher. The lowest structure that kept those electrons localised was relaxed in r²SCAN at the usual k-point, and kept them there too."], "on_the_method": {"known_error": "Twenty donors' levels were 0.13 eV from measured ones on average, but the eight deeper than 0.1 eV were 0.3 off and the worst 1.2."}}, "run_times": {"this_property": ["Our DFT code, r²SCAN single point (18 atoms, 36 k-points): 17 s on 4 vCPUs (Intel Xeon).", "Our DFT code, HSE06 single point with band energies (18 atoms, 36 k-points, bands at 3 k-points): 93 s on 16 vCPUs (Intel Xeon).", "Our DFT code, r²SCAN single point with band energies (18 atoms, 100 k-points, bands at 4 k-points): 64 s on 4 vCPUs (Intel Xeon).", "Our DFT code, r²SCAN DFPT Γ-point phonons, permittivity and Born charges with their ground state (18 atoms, 72 k-points, further k-points of its own for the field's response): 71 s on 16 vCPUs (AMD EPYC).", "pydefect, finite-size charge corrections, 18 runs: 2 to 3 s each on 4 vCPUs, summing to 39 s.", "Its runs, timed or not, include those on the perfect crystal, and the semilocal search for the defect's structures."]}}